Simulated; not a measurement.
{"defect": "N in place of O", "place": "4.0 Å from the electrode's outer plane at interface 1, in the orthorhombic Hf₀.₅Zr₀.₅O₂", "stack": "orthorhombic Hf₀.₅Zr₀.₅O₂ between TiN(111) electrodes with 5.6 more O per nm²", "series": ["N in place of O, in a stack of orthorhombic Hf₀.₅Zr₀.₅O₂ between TiN(111) electrodes with 5.6 more O per nm², by its depth"], "model": "The clean cell has 374 atoms and an area of 160 Å², with sides of 15.2 and 10.5 Å. It repeats the electrode and the oxide with no vacuum, so it's a shorted capacitor with two interfaces, whose outer planes of metal are 18.1 Å apart. The electrode is 7 atomic planes of rock-salt TiN(111), ending in Ti. It's strained by +1.6% and +1.3% in the plane, to fit the oxide, which has r²SCAN's lattice. The oxide has 9 O atoms beyond its formula for each interface. Its interior is polarised across the layers, from interface 2 towards interface 1, and its planes of Hf and Zr alternate. From interface 1 to 2, its planes of 12 cations have 20, 24, 25, 24, 24, 24 and 21 O atoms before, between and after them. The oxide's first layer at interface 1 is polarised the other way, which makes a head-to-head wall about 5 Å in, with an extra O atom. The learned potential PET-MAD annealed its faces from 2200 K, with springs that kept the electrode whole and the layers from mixing. r²SCAN took the lowest of 3 such stacks, tried 14 local disturbances on it (none of the last round lowered it by over 0.06 eV), and relaxed its atoms and period. It is one model, and a real interface has many structures. The Zr atoms at the head-to-head wall can trap electrons, which then count in the charge state of a defect beside them.", "method": "Plane-wave PAW DFT, with waves that fade out about a cutoff of 510 eV and end at 561, a shifted 2×2×1 k-mesh and 0.2 eV of Gaussian smearing, extrapolated to none. The meta-GGA r²SCAN and the screened hybrid HSE06 each relaxed all the atoms, and the meta-GGA LAK is a single point on r²SCAN's structures. Each functional's last run had a search for lower electronic states, and a free spin unless a note says otherwise. A hybrid gives the oxide the widest gap of these, and is the least suited to the metal. The learned potential PET-MAD relaxed 13 starts at this site. r²SCAN relaxed 1 of the resulting forms, and then the lowest with its ions moved as for a higher and a lower charge. HSE06 began from r²SCAN's lowest, from any near rival of another charge, and with those moves if a level lay near the Fermi level. Before r²SCAN's lowest form was chosen, another learned potential relaxed 64 distortions of the best so far, which gave no new form to try. The lattice is the clean stack's. Every formation energy includes r²SCAN's step to a 4×4×1 mesh, which is −0.00 eV. The oxide's band edges are its bulk's in the same functional, lined up by the potential at its inner atoms. The cell is neutral, so any charge on the defect comes from the electrodes, whose Fermi level sets it. Every value is for this cell's 6.3 × 10¹³ defects per cm², with no correction to a lone defect. Inside the oxide that density favours smaller charges, lowers a positive defect's levels and raises a negative one's. No value has vibrations or temperature.", "known_errors": "Against 10 measured barriers for electrons, in stacks with stoichiometric interfaces, HSE06 was 1.34 eV off on average (42% of their size), mostly too low. That failed our check, as it did no better between like cases than predicting no change. Against 8 measured barriers for electrons, in stacks with oxidised interfaces, HSE06 was 0.80 eV off on average (25% of their size), mostly too low. That failed our check, as it did no better between like cases than predicting no change. A defect's shift of the barrier had the measured sign in 9 of 9 cases in HSE06, as a median over sites, though 7 of those medians were under 0.1 eV. No formation energy or size of a shift was checked. Where this model's barriers differ from a real gate's, a defect inside the oxide can take another charge there, and its energy differs by about its charge times that. In r²SCAN, doubling the cell's area (at one k-point) lowered the formation energies of charged defects inside the oxide by 0.07 to 0.21 eV in HfO₂ (four cases, averaging 3.5% of their mean size) and by 0.4 to 0.5 eV in SiO₂ (three, 23%). It moved two in amorphous Al₂O₃ by −0.1 and +0.7 eV, the second of which had rebuilt the small cell's glass, and two at an interface by up to 0.06 eV. A harder search, from other random starts, agreed within 0.02 eV in 22 of 23 sampled cases, and lowered one O vacancy in a glass by 1.4 eV (23%). Both used only PET-MAD. Further starts from another learned potential lowered 5 of 50 cases by over 0.1 eV, by a median of 0.4 eV (19%) and up to 4.8, and the method says whether this case had those. No search annealed, so a lower form can still be missed, above all in a glass.", "notes": ["In LAK and r²SCAN the oxide's inner atoms hold a little charge at the Fermi level, in the tails of the electrode's states or in states of their own.", "The clean oxide has filled states of its own in its gap, 1.1 eV under the Fermi level in r²SCAN.", "With a free spin HSE06 makes a false magnet of this electrode (0.19 μB on its average atom), so its values here have no spin."], "conventions": "A formation energy exchanges atoms with N₂ molecules and O₂ molecules. Edges and peaks count from the Fermi level, and the near atoms' places from the defect, with z rising through the oxide from interface 1 to 2. The barrier runs from the Fermi level to the oxide's conduction edge, and HSE06's is for its own relaxed stack. The bands' shift fades towards a far electrode because the two are shorted. The barrier's shift follows that of the bands back to the nearer interface, and a positive one raises the electrode's effective work function. A peak is one in the density of Kohn–Sham states on the oxide's atoms near the defect, between −5 and +2.8 eV, and isn't a charge transition level. An orbital of both spins that lay wholly on those atoms would count as two states.", "the_site_in_the_clean_stack_in_r²SCAN": [{"atom": "O172", "bonds_angstrom": ["Hf 2.00", "Hf 2.09", "Zr 2.12"], "bader_charge": -1.34}], "formation_energy_eV": {"HSE06": 2.5, "LAK": 2.56, "r²SCAN": 2.54}, "electron_barrier_of_the_clean_interface_eV": {"HSE06": 0.44, "LAK": 0.12, "r²SCAN": 0.15}, "shift_of_that_barrier_eV": {"HSE06": 0.22, "LAK": 0.2, "r²SCAN": 0.19}, "agreement_of_the_functionals": {"formation_energy": "the same sign in all, with a spread of 0.06 eV, or 2% of its mean size", "shift_of_the_barrier": "the same sign in all, with a spread of 0.03 eV, or 15% of its mean size"}, "relaxed_structure": {"HSE06": {"bonds_angstrom": {"N375": {"Hf159": 2.01, "Zr198": 2.06, "Hf162": 2.09, "Zr195": 2.41}}, "largest_move_of_a_host_atom_angstrom": {"within 5 Å": 0.21, "beyond": 0.08}, "near_atoms_angstrom": {"N375": [0.0, 0.0, 0.0], "Hf159": [-1.16, -1.15, -1.18], "Zr198": [1.27, -1.03, 1.25], "Hf162": [0.93, 1.41, -1.22], "Zr195": [-1.49, 1.49, 1.18], "O185": [2.44, 0.53, 0.09], "O207": [-0.24, 0.39, 2.49], "O176": [-0.39, 2.56, -0.23], "O181": [-2.55, 0.38, -0.4], "O357": [-0.68, 0.48, -2.6], "O175": [-0.33, -2.77, -0.15], "O186": [2.23, -2.21, -0.35], "O211": [-0.05, -2.25, 2.37], "O182": [-2.62, -2.09, 0.15], "O360": [0.47, -2.12, -2.61], "O150": [2.28, 0.56, -2.63], "O222": [2.14, -0.19, 2.91]}}, "r²SCAN": {"bonds_angstrom": {"N375": {"Hf159": 2.01, "Zr198": 2.07, "Hf162": 2.08, "Zr195": 2.4}}, "largest_move_of_a_host_atom_angstrom": {"within 5 Å": 0.2, "beyond": 0.08}}}, "electrons": {"HSE06": {"oxide_edges_nearest_the_defect_in_the_clean_stack_eV": {"valence": -5.05, "conduction": 0.52}, "those_edges_as_the_layer_of_defects_shifts_them_eV": {"valence": -4.93, "conduction": 0.63}, "peaks_that_it_adds_in_that_gap": [{"eV": -4.56, "state": "filled", "states_on_the_near_atoms": 4.7, "mostly_on": ["N375"]}], "bader_electrons_gained_by_the_electrode": -0.43, "bader_charges": {"N375": -1.72, "Hf159": 2.66, "Zr198": 2.56, "Hf162": 2.68, "Zr195": 2.57}, "their_changes_from_the_clean_stack": {"Hf159": -0.06, "Zr198": 0.02, "Hf162": -0.05, "Zr195": 0.04}, "shift_of_the_oxide's_bands_eV_by_distance_from_that_interface": {"4 Å": 0.12, "7 Å": 0.14, "9 Å": 0.12, "12 Å": 0.09, "15 Å": 0.05}}, "LAK": {"oxide_edges_nearest_the_defect_in_the_clean_stack_eV": {"valence": -4.37, "conduction": 0.21}, "those_edges_as_the_layer_of_defects_shifts_them_eV": {"valence": -4.26, "conduction": 0.32}, "peaks_that_it_adds_in_that_gap": [{"eV": -3.98, "state": "filled", "states_on_the_near_atoms": 4.3, "mostly_on": ["N375"]}], "bader_electrons_gained_by_the_electrode": -0.39, "bader_charges": {"N375": -1.73, "Hf159": 2.67, "Zr198": 2.54, "Hf162": 2.68, "Zr195": 2.55}, "their_changes_from_the_clean_stack": {"Hf159": -0.05, "Zr198": 0.02, "Hf162": -0.05, "Zr195": 0.04}, "spin_on_the_near_atoms_muB": 0.0, "shift_of_the_oxide's_bands_eV_by_distance_from_that_interface": {"4 Å": 0.1, "7 Å": 0.13, "9 Å": 0.1, "12 Å": 0.08, "15 Å": 0.04}}, "r²SCAN": {"oxide_edges_nearest_the_defect_in_the_clean_stack_eV": {"valence": -4.22, "conduction": 0.23}, "those_edges_as_the_layer_of_defects_shifts_them_eV": {"valence": -4.11, "conduction": 0.34}, "peaks_that_it_adds_in_that_gap": [{"eV": -3.85, "state": "filled", "states_on_the_near_atoms": 4.4, "mostly_on": ["N375"]}], "bader_electrons_gained_by_the_electrode": -0.37, "bader_charges": {"N375": -1.69, "Hf159": 2.62, "Zr198": 2.5, "Hf162": 2.63, "Zr195": 2.52}, "their_changes_from_the_clean_stack": {"Hf159": -0.06, "Zr198": 0.02, "Hf162": -0.05, "Zr195": 0.04}, "spin_on_the_near_atoms_muB": 0.0, "shift_of_the_oxide's_bands_eV_by_distance_from_that_interface": {"4 Å": 0.1, "7 Å": 0.12, "9 Å": 0.1, "12 Å": 0.08, "15 Å": 0.04}}}, "run_times": ["search of the defect's forms with the learned potential PET-MAD (374 atoms): 248 s on 16 vCPUs (Intel Xeon).", "relaxation with r²SCAN, 4 runs (374 atoms): 123 to 5,460 s each on 32 vCPUs (AMD EPYC, AMD EPYC 9755, Intel Xeon).", "single point with r²SCAN, 4 runs (374 atoms): 703 to 2,465 s each on 32 vCPUs (AMD EPYC, AMD EPYC 9755).", "relaxation with r²SCAN (374 atoms): 23 s on one H100.", "relaxations with a learned potential, and not DFT (374 atoms): 10 s on one shared H100.", "single point with HSE06, 3 runs (374 atoms): 132 to 2,319 s each on one H200.", "relaxation with HSE06 (374 atoms): 85 s on one H100.", "relaxation with HSE06 (374 atoms): 2,813 s on 60 vCPUs (Intel Xeon).", "single point with HSE06 (374 atoms): 141 s on one H100.", "single point with LAK, 2 runs (374 atoms): 1,137 to 1,499 s each on 32 vCPUs (AMD EPYC, Intel Xeon)."]}